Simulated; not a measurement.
{"formula": "Ag3FeF7", "space_group": "Cm", "property": "refractive index and optical absorption", "method": {"name": "r²SCAN+U by independent particles, moved to HSE06's gap, without excitons, local fields, phonons or spin–orbit coupling", "program": "dft", "known_error": "We have no test on magnets, and in our tests on 54 other crystals with direct gaps over 1.2 eV, it missed the refractive index measured below the gap by 3% on average."}, "notes": ["HSE06 can hold up moments and open a false gap in a compound that is really a metal, as many with one d electron or a mixed valence are.", "The onsets share the error of HSE06's gap. In our tests on 44 magnetic insulators of 3d metals, HSE06 missed the measured gap, mostly an edge of absorption, by 0.7 eV on average, and was usually too wide.", "Coordinates of k are in the reciprocal axes of the conventional cell.", "The remaining notes are on the crystal's structure and ground state.", "In our tests on five chlorides and bromides, the gap in r²SCAN with a U was up to 1.5 eV too narrow. We have tested no fluoride, whose gap may be several eV too narrow.", "r²SCAN+U can choose the wrong magnetic order, or give one to a crystal that really has none."], "caution": "Some of these results are doubtful; see the notes after them.", "structure": {"cell": {"a": 7.988, "b": 7.495, "c": 6.002, "beta": 122.99}, "sites": [["Ag", "2a", 0, 0, 0], ["Ag", "4b", 0.0105, 0.2532, 0.5564], ["Fe", "2a", 0.5079, 0, 1.0563], ["F", "2a", 0.3519, 0, 0.2154], ["F", "2a", 0.6214, 0, 0.8317], ["F", "2a", 1.006, 0, 0.3991], ["F", "4b", 0.1747, 0.3153, 0.2946], ["F", "4b", 0.3447, 0.1969, 0.8261]], "relaxed_in": "r²SCAN+U (U = 2.5 eV on Fe)", "starting_structure": "a calculated one from the Alexandria database"}, "values": {"refractive_index_at_long_wavelengths": 2.2, "electronic_permittivity": 5.06, "refractive_index_at_589_nm": 1.32, "refractive_index_at_589_nm_by_polarisation": {"along b": 0.59, "at 4° from c": 1.57, "nearly perpendicular to the bc plane": 1.8}, "birefringence_at_long_wavelengths": 1.035, "birefringence_at_589_nm": 1.209, "abbe_number": null, "onset_of_direct_absorption_at_1_per_μm_eV": 1.01, "onset_above_band_gap_eV": 0.1, "onset_of_direct_absorption_at_10_per_μm_eV": 1.19, "direct_absorption_at_589_nm_per_μm": 17, "efficiency_of_an_ideal_solar_cell_0.5_μm_thick_by_direct_absorption_percent": 26.8}, "ground_state": {"method": "r²SCAN+U", "program": "dft", "energy_above_hull_meV_per_atom": 33, "magnetic_order": "ferrimagnetic"}, "notes_on_the_results": {"notes": ["Every transition is moved up by 0.75 eV, which makes the least direct gap 1.00 eV, as in HSE06. The band gap in HSE06 is 0.91 eV, and without phonons nothing is absorbed between the two.", "The transition across r²SCAN+U's least direct gap, at the zone-boundary point k = (0, 1, 0), is weak: its Kane energy 2|p|²/m is 0.03 eV, as a mean over polarisations. No transition at that point up to 3.0 eV higher has a mean Kane energy of 1 eV.", "Some polarisation reaches 1 per μm at 1.00 eV, and at 1.11 eV all of them do, a spread of 0.11 eV. The first polarisation lies along b and the last at 4° from c, 90° apart.", "Up to 8 eV, the mean ε₂, smoothed by 0.1 eV, has 6 peaks, of which the lowest in energy and the most prominent are 7.1 at 1.3 eV, 3.3 at 1.7 eV, 1.5 at 5.0 eV and 1.8 at 7.8 eV.", "Light of 589 nm lies above the direct gap, so the index there is the real part of a complex one, which we haven't tested and which can change fast with the wavelength. The mean index doesn't rise from 656 nm to 486, where it is 1.85 and 1.59, so it has no Abbe number.", "The mean indices, the absorption, its onsets and the efficiency are from n and k averaged over the three principal polarisations, whose permittivities are the eigenvalues of the complex tensor. The electronic permittivity is the mean of those eigenvalues in the static limit, and so needn't be the mean index squared. At 589 nm the three polarisations have indices of 0.59, 1.58 and 1.79, and coefficients 4πk/λ of 34, 7.6 and 9.1 per μm. The onsets that are given for single polarisations are for linear ones, which needn't be these. Where the polarisations differ much, a real film or powder can be far from their mean, depending on its grains' size and orientation. Strong transitions at lower photon energies push at least one polarisation's ε₁ near or below zero there. Local fields and those transitions' lifetimes would move and weaken that resonance, so the values at this wavelength are only rough.", "Sunlight (AM1.5G) offers 52.1 mA/cm² above the band gap of 0.91 eV, of which a film 500 nm thick on a mirror, with no reflection at its front, absorbs 46.9 by direct transitions. With only the radiative loss of a perfect absorber with that gap, a film's efficiency would be 26.8%. That is as uncertain as the absorption near the edge.", "The shift exceeds the gap that it corrects, so the strength of the absorption near the edge is uncertain. Where that absorption is strong, the index is uncertain too, even at long wavelengths. In a magnet one shift for all transitions is crude, and those within an ion's own shell, which colour many such crystals, are missing.", "The remaining notes are on the crystal's structure and ground state.", "The crystal's relaxation moved far from the starting structure.", "Another structure of this formula, one built by analogy with a form of Ag₂NiFeF₇, in space group Cmmm, lies 30 meV per atom below the crystal."]}, "run_times": {"this_property": ["HSE06 single point with band energies, 2 runs (11 atoms, 48 k-points, bands at 4 k-points, spin-polarised): 27 to 48 s each on 16 vCPUs (AMD EPYC).", "PBEsol+U single point, 2 runs (11 atoms, 16 k-points, spin-polarised): 8 s each on 4 vCPUs (AMD EPYC).", "PBEsol+U search for the lowest filling of the orbitals (11 atoms, 16 k-points, spin-polarised, light settings): 7 s on 4 vCPUs (AMD EPYC).", "r²SCAN+U single point with independent-particle optics (11 atoms, 288 k-points, 144-point k-mesh for the optics, 102 bands, k·p interpolation between the k-points, spin-polarised): 47 s on 16 vCPUs (AMD EPYC).", "r²SCAN+U single point with independent-particle optics (11 atoms, 288 k-points, 1 k-point for the optics, 19 empty bands, spin-polarised): 54 s on 16 vCPUs (AMD EPYC).", "Together these used 48 vCPU-minutes."]}}